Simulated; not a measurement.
{"formula": "AgNi(SO4)2", "space_group": "P-1", "property": "relaxed structure and formation energy", "method": {"name": "r²SCAN+U (U = 2.4 eV on Ni)", "program": "dft", "known_error": "On oxides and halides with a U in our tests, it missed measured formation enthalpies by 0.03 eV per atom and volumes by 1% on average. Its competing phases and elements may have used any of our builds. Put on one zero, their energies agreed within 0.13 meV per atom in nine of ten, but about one magnetic run in fifty ended in another state."}, "notes": ["A learned potential took the relaxation's first steps, and DFT finished it. No distortion of lower symmetry was looked for, except any that an order of spins or orbitals brings, so the crystal may be unstable against one.", "The hull is built from a list of measured and predicted phases of these elements, in the same method. Most of those were relaxed by a learned potential and then loosely by DFT, which in a few left the potential's cell as it was.", "The energies of the metals with a U, and of O₂, F₂ and Cl₂, each have a shift that is fitted to measured formation enthalpies.", "A label such as S1 counts that element's sites, in the structure's order.", "The formation energy is relative to fcc Ag, Ni's fitted energy, orthorhombic S₈ and O₂'s fitted energy.", "Its gap is called direct or indirect in the zone of the magnetic cell, which is twice as large as the crystal's primitive cell and folds its bands.", "In our tests on oxides of divalent Mn or Ni, the gap in r²SCAN with a U was mostly too narrow, by up to 1.8 eV.", "r²SCAN+U can choose the wrong magnetic order, or give one to a crystal that really has none."], "caution": "Some of these results are doubtful; see the notes after them.", "values": {"formation_energy_eV_per_atom": -1.274, "energy_above_hull_meV_per_atom": 44, "band_gap_eV": 0.43, "gap_is_direct": false, "least_direct_gap_eV": 0.47, "density_g_per_cm3": 3.97, "volume_Å3_per_atom": 12.5, "magnetic_order": "antiferromagnetic", "kind_of_order_is_decided_in_this_method": true, "net_moment_μB_per_formula_unit": 0.0, "dimensions_of_bonding": 3, "is_polar": false, "nearest_neighbours_Å": {"S–O": 1.45, "Ni–O": 2.0, "Ag–O": 2.09}, "neighbours": {"Ag": "5 O (3 at 2.09 to 2.29 and 2 at 2.58 to 2.72 Å) [1 more O at 3.13 Å]", "Ni": "6 O at 2.00 to 2.09 Å [NiO₆ octahedron, angles 83 to 101°]", "S1 and S2": "4 O at 1.45 to 1.53 Å", "O1 and O3": "1 S at 1.49 Å, 1 Ni at 2.09 Å (S–O–Ni 123 to 129°) and 1 Ag at 2.58 to 2.72 Å", "O2, O5, O7 and O8": "1 S at 1.45 to 1.47 Å and 1 Ni at 2.00 to 2.07 Å (S–O–Ni 128 to 152°)", "O4": "1 S at 1.53 Å and 2 Ag at 2.16 and 2.29 Å", "O6": "1 S at 1.51 Å and 1 Ag at 2.09 Å (S–O–Ag 121°)"}, "shortest_distances_of_other_pairs_Å": {"Ag–S": 2.95, "Ag–Ag": 3.65}, "lowest_mixture_of_other_formulas": [{"formula": "NiSO4", "space_group": "Cmcm", "share_of_atoms": 0.5, "formation_energy_eV_per_atom": -1.521, "structure_is_from": "the Materials Project"}, {"formula": "AgSO4", "space_group": "C2/c", "share_of_atoms": 0.5, "formation_energy_eV_per_atom": -1.112, "structure_is_from": "the Materials Project"}], "energy_above_that_mixture_meV_per_atom": 42}, "structure": {"cell": {"a": 4.805, "b": 8.268, "c": 8.412, "alpha": 114.94, "beta": 96.77, "gamma": 91.2}, "sites": [["Ag", "2i", 0.1608, 0.2052, 0.0074], ["Ni", "2i", 0.2219, 0.7236, 0.4522], ["S", "2i", 0.2369, 0.028, 0.306], ["S", "2i", 0.3283, 0.5335, 0.742], ["O", "2i", 0.0239, 0.4976, 0.745], ["O", "2i", 0.0943, 0.1877, 0.3985], ["O", "2i", 0.0984, 0.8644, 0.3033], ["O", "2i", 0.1979, 0.9889, 0.1095], ["O", "2i", 0.3696, 0.6192, 0.6258], ["O", "2i", 0.4392, 0.6613, 0.9298], ["O", "2i", 0.4616, 0.9509, 0.6339], ["O", "2i", 0.47, 0.3676, 0.6956]], "relaxed_in": "r²SCAN+U (U = 2.4 eV on Ni)", "before_relaxation": {"source": "a calculated one from the Alexandria database", "space_group": "R-3", "cell": {"a": 4.76, "c": 22.373}, "sites": [["Ag", "3a", 0, 0, 0], ["Ni", "3b", 0, 0, 0.5], ["S", "6c", 0, 0, 0.2436], ["O", "6c", 0, 0, 0.3107], ["O", "18f", 0.017, 0.3049, 0.223]]}}, "notes_on_the_results": {"notes": ["The crystal's relaxation began in space group R-3 with 12 atoms in the primitive cell, and didn't keep that symmetry.", "Through its 5 O, Ag shares edges with 1 Ag and 1 S, and corners with 2 Ni and 3 S. Through its 6 O, Ni shares corners with 2 Ag and 6 S. Through its 4 O, S1 shares an edge with 1 Ag, and corners with 1 Ag and 3 Ni. Through its 4 O, S2 shares corners with 2 Ag and 3 Ni.", "The crystal lies 44 meV per atom above another structure of this formula, one from our own calculations in space group P-1 too but with its atoms arranged differently. That structure has a formation energy of −1.318 eV per atom and 12.1 Å³ per atom, and is listed with 12 atoms in its primitive cell. On its own mesh of k-points, that structure's gap is 0.5 eV in r²SCAN+U (a full calculation may find another magnetic order, and a gap that differs by about 1 eV).", "Against the structure on which the magnetic orders were first compared, the lowest one's relaxation shifts atoms by up to 0.64 Å.", "Occupations of the d shells' natural orbitals, out of 1 for each spin, with U = 2.4 eV on Ni: Ni, majority 1.00 × 3, 0.99 × 2 and minority 1.00 × 2, 0.99, 0.12, 0.10.", "The electrons with a U may settle in several states, and this is the lowest that a search found in this cell."]}, "run_times": {"relaxation_and_ground_state": ["The learned potential PET-OMat, first guess at the structure, which DFT may not use (12 atoms): 9 s on 4 vCPUs (AMD EPYC).", "r²SCAN+U single point, 9 runs (12 atoms): from 8 s (64 k-points, spin-polarised) to 21 s (75 k-points, spin-polarised) on 4 vCPUs (AMD EPYC), summing to 2.1 min.", "r²SCAN+U single point, 69 runs: from 7 s (12 atoms, 196 k-points, light settings) to 8.5 min (48 atoms, 400 k-points, spin-polarised) on 16 vCPUs (AMD EPYC), summing to 50 min.", "r²SCAN+U search for the lowest filling of the orbitals, 2 runs (12 atoms, spin-polarised, light settings): 17 s (18 k-points) and 21 s (25 k-points) on 4 vCPUs (AMD EPYC).", "r²SCAN+U search for the lowest filling of the orbitals, 2 runs (48 atoms, 8 k-points, spin-polarised, light settings): 22 s to 2.2 min each on 16 vCPUs (AMD EPYC).", "r²SCAN+U relaxation, 40 runs: from 15 s (12 atoms, 256 k-points, 2 steps) to 13 min (48 atoms, 80 k-points, spin-polarised, 26 steps) on 16 vCPUs (AMD EPYC), summing to 64 min.", "r²SCAN+U single point with band energies, 2 runs (48 atoms, 192 k-points, spin-polarised): 2.5 min (bands at 45 k-points) and 3.2 min (bands at 156 k-points) on 16 vCPUs (AMD EPYC).", "Together these used 33 vCPU-hours."]}}